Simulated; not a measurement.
{"formula": "Ni4PtAl", "space_group": "C2/m", "property": "Bader charges", "method": {"name": "r²SCAN, with Bader's analysis of the density", "program": "our DFT code", "known_error": "In our tests on over 100 crystals, our DFT code's and VASP's mean charges of an element differed by 0.01 e in the median, and by about 0.3 e at most, in perchlorates, where our DFT code's match a calculation with all the electrons."}, "notes": ["Sites are numbered by element in the order of the structure's list, and are given only where an element's atoms differ by 0.05 e or more.", "A Bader charge is not an oxidation state: in a salt it's usually smaller, and in an alloy it also counts how the atoms share the space.", "Our own script averages the atoms' charges, and gives any maximum of the density on a bond between two like atoms of a non-metal or metalloid to those atoms.", "Electrons between the atoms, as in an electride, count as an atom's unless the density has a maximum there.", "The values leave out spin–orbit coupling.", "The remaining notes are on the crystal's structure and ground state.", "r²SCAN can give a metal moments that are too large, or that the real one lacks, and can choose the wrong order."], "values": {"mean_charges_e": {"Ni": -0.16, "Pt": -1.45, "Al": 2.09}, "charges_of_unlike_sites_e": {"Ni1": -0.18, "Ni2": -0.08, "Ni3": -0.19}, "mean_basin_volumes_Å3": {"Ni": 11.6, "Pt": 19.3, "Al": 5.0}}, "structure": {"cell": {"a": 8.91, "b": 5.081, "c": 6.424, "beta": 103.6}, "sites": [["Ni", "4g", 0, 0.2458, 0], ["Ni", "4i", 0.2476, 0, 0.0032], ["Ni", "8j", 0.1091, 0.2489, 0.6787], ["Pt", "4i", 0.3572, 0, 0.6629], ["Al", "4i", 0.136, 0, 0.3314]], "relaxed_in": "r²SCAN", "starting_structure": "a calculated one from the Alexandria database"}, "ground_state": {"method": "r²SCAN", "program": "our DFT code", "energy_above_hull_meV_per_atom": 65, "magnetic_order": "ferromagnetic"}, "run_times": {"this_property": ["Our DFT code, r²SCAN single point with Bader charges (12 atoms, 676 k-points, spin-polarised): 83 s on 16 vCPUs (AMD EPYC)."]}}